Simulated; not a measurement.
{"formula": "RbHgPuSe3", "space_group": "Cmcm", "property": "relaxed structure and formation energy", "method": {"name": "r²SCAN+rVV10", "program": "dft", "known_error": "On compounds of Pa to Cm in our tests, with or without rVV10, it missed over 50 measured formation enthalpies by 0.07 to 0.08 eV per atom and 147 volumes by 2.2% on average."}, "notes": ["A learned potential took the relaxation's first steps, and DFT finished it. No distortion of lower symmetry was looked for, except any that an order of spins or orbitals brings, so the crystal may be unstable against one.", "The values with spin–orbit coupling rest on a further run, with no atom moved and the spins started along c. All the others leave it out. With Pa to Cm we haven't tested the coupling's effect on the formation energy against measurement, and it can differ much between functionals and between programs.", "The hull is built from a list of measured and predicted phases of these elements, in the same method. Most of those were relaxed by a learned potential and then loosely by DFT, which in a few left the potential's cell as it was.", "In our tests the cohesive energies of Th to Cm missed by up to 1 eV per atom.", "The density takes Pu's mass number as 244.", "A label such as Se1 counts that element's sites, in the structure's order.", "Our list of phases has no other structure of this formula, so none was compared.", "A partly filled 5f shell has several states in r²SCAN, and a calculation can end in one that is up to 0.1 eV per atom above the lowest, with another gap and another ranking of the magnetic orders.", "The moments on plutonium are the spins alone, without the orbital moment, which opposes the spin and is usually as large or larger. The real moments on plutonium, and their order, may be quite different, or they may vanish. With five 5f electrons plutonium's real moment is about 1 μB at most, and with six it is zero, so a larger spin here doesn't mean a larger real moment.", "Plutonium has no stable isotope, so this crystal is radioactive.", "r²SCAN+rVV10 can choose the wrong magnetic order, or give one to a crystal that really has none."], "caution": "Some of these results are doubtful; see the notes after them.", "values": {"formation_energy_eV_per_atom": -1.314, "energy_above_hull_meV_per_atom": 0, "cohesive_energy_eV_per_atom": 3.54, "band_gap_eV": 0.59, "gap_is_direct": false, "least_direct_gap_eV": 0.72, "density_g_per_cm3": 7.06, "volume_Å3_per_atom": 30.06, "magnetic_order": "ferromagnetic", "kind_of_order_is_decided_in_this_method": false, "net_moment_μB_per_formula_unit": 5.0, "formation_energy_with_spin_orbit_eV_per_atom": -1.305, "band_gap_with_spin_orbit_eV": 0.59, "dimensions_of_bonding": 3, "is_polar": false, "nearest_neighbours_Å": {"Hg–Se": 2.6, "Pu–Se": 2.95, "Rb–Se": 3.43}, "neighbours": {"Rb": "8 Se (2 at 3.43, 4 at 3.64 and 2 at 3.74 Å)", "Hg": "4 Se (2 at 2.60 and 2 at 2.75 Å) [HgSe₄ tetrahedron, angles 103 to 122°]", "Pu": "6 Se (4 at 2.95 and 2 at 2.97 Å) [PuSe₆ octahedron, angles 86 to 94°]", "Se1": "2 Hg at 2.75 Å, 2 Pu at 2.97 Å and 2 Rb at 3.43 Å", "Se2": "1 Hg at 2.60 Å, 2 Pu at 2.95 Å and 3 Rb (2 at 3.64 and 1 at 3.74 Å)"}, "shortest_distances_of_other_pairs_Å": {"Hg–Pu": 3.59, "Rb–Hg": 3.8}, "lowest_mixture_of_other_formulas": [{"formula": "Rb2Hg3Se4", "space_group": "Ibam", "share_of_atoms": 0.5, "formation_energy_eV_per_atom": -0.714, "structure_is_from": "the Materials Project"}, {"formula": "Pu2Se3", "space_group": "Pnma", "share_of_atoms": 0.278, "formation_energy_eV_per_atom": -1.929, "structure_is_from": "the Materials Project"}, {"formula": "RbPuSe2", "space_group": "R-3m", "share_of_atoms": 0.222, "formation_energy_eV_per_atom": -1.82, "structure_is_by_analogy": true}], "energy_above_that_mixture_meV_per_atom": -16}, "structure": {"cell": {"a": 4.302, "b": 15.035, "c": 11.153}, "sites": [["Rb", "4c", 0, 0.2543, 0.25], ["Hg", "4c", 0, 0.5461, 0.25], ["Pu", "4a", 0, 0, 0], ["Se", "4c", 0, 0.9319, 0.25], ["Se", "8f", 0, 0.37, 0.5465]], "relaxed_in": "r²SCAN+rVV10", "before_relaxation": {"source": "a calculated one from the Alexandria database", "space_group": "Cmcm", "cell": {"a": 4.351, "b": 15.546, "c": 11.185}, "sites": [["Rb", "4c", 0, 0.2543, 0.25], ["Hg", "4c", 0, 0.5438, 0.25], ["Pu", "4a", 0, 0, 0], ["Se", "4c", 0, 0.9333, 0.25], ["Se", "8f", 0, 0.3753, 0.5437]]}}, "notes_on_the_results": {"notes": ["Through its 4 Se, Hg shares edges with 4 Pu, and corners with 2 Hg (Hg–Se–Hg 103°). Through its 6 Se, Pu shares edges with 4 Hg and 2 Pu, and corners with 2 Pu (Pu–Se–Pu 140°). That count leaves out Rb.", "The formation energy is relative to bcc Rb, solid Hg, distorted δ-Pu (not its usual form, antiferromagnetic in r²SCAN+rVV10, unlike the real metal) and trigonal Se.", "The magnetic order is undecided, since the lowest states are too close to rank with confidence.", "The gap depends on the order: in r²SCAN+rVV10 and on the same k-points, another state, with opposed spins and no net moment, has a gap that is 0.05 eV wider.", "The band gap is indirect, from Γ to the zone-boundary point k = (0.5, 0.5, 0). Both edges of the gap belong to the majority spin. The least direct gap within one spin lies at Γ. r²SCAN puts the filled 5f levels of plutonium too high and the empty ones too low, so the real gap may be much wider than r²SCAN's. Here k is in the reciprocal axes of the conventional cell.", "Spin–orbit coupling changes the gap by at most a third, and on average narrows the direct gaps by under a third of the least one, so the bands are taken not to be inverted by it."]}, "run_times": {"relaxation_and_ground_state": ["The learned potential PET-OMat, first guess at the structure, which DFT may not use (12 atoms): 10 s on 4 vCPUs (Intel Xeon).", "r²SCAN+rVV10 single point, 3 runs (12 atoms, spin-polarised): from 75 s (48 k-points, light settings) to 2.6 min (24 k-points) on 4 vCPUs (Intel Xeon), summing to 6.2 min.", "r²SCAN+rVV10 single point, 11 runs (spin-polarised): from 45 s (24 atoms, 24 k-points, light settings) to 3.9 min (24 atoms, 60 k-points) on 16 vCPUs, summing to 16 min.", "r²SCAN+rVV10 relaxation (12 atoms, 81 k-points, spin-polarised, 8 steps): 6.3 min on 16 vCPUs (Intel Xeon).", "r²SCAN+rVV10 single point with band energies, 3 runs (12 atoms, spin-polarised): from 57 s (48 k-points, bands at 12 k-points) to 1.7 min (120 k-points, bands at 71 k-points) on 16 vCPUs, summing to 3.8 min.", "r²SCAN+rVV10+SOC single point with band energies, 2 runs (12 atoms, 48 k-points): 7.1 min (bands at 12 k-points) and 15 min (with a search for the band edges over many further k-points) on 16 vCPUs (Intel Xeon).", "Together these used 13 vCPU-hours."]}}